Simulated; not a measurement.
{"formula": "Rb2Cr2O7", "space_group": "P-1", "property": "band gap", "method": {"name": "HSE06, without phonons or spin–orbit coupling, but for the values that name the coupling", "program": "dft", "known_error": "We have no test on chromates, and in our tests on 35 oxides of other early transition metals with wide gaps, HSE06 lay 1.0 eV above the measured edge of absorption on average."}, "notes": ["The chromate ion also absorbs light below this gap, by an excitation within the ion, so the gap is no edge of absorption.", "Coordinates of k are in the reciprocal axes of the conventional cell."], "structure": {"cell": {"a": 7.634, "b": 7.711, "c": 13.563, "alpha": 82.1, "beta": 87.63, "gamma": 87.13}, "sites": [["Rb", "2i", 0.0595, 0.197, 0.344], ["Rb", "2i", 0.2877, 0.6192, 0.1567], ["Rb", "2i", 0.2733, 0.2889, 0.6368], ["Rb", "2i", 0.386, 0.8789, 0.8614], ["Cr", "2i", 0.1503, 0.1308, 0.09], ["Cr", "2i", 0.2021, 0.7159, 0.415], ["Cr", "2i", 0.2103, 0.3903, 0.8941], ["Cr", "2i", 0.435, 0.7464, 0.6092], ["O", "2i", 0.0121, 0.9541, 0.845], ["O", "2i", 0.0386, 0.8451, 0.4396], ["O", "2i", 0.0731, 0.2689, 0.9842], ["O", "2i", 0.0883, 0.4893, 0.8083], ["O", "2i", 0.1283, 0.5483, 0.3746], ["O", "2i", 0.2554, 0.2467, 0.156], ["O", "2i", 0.2842, 0.9809, 0.0552], ["O", "2i", 0.3124, 0.6434, 0.5267], ["O", "2i", 0.314, 0.5269, 0.9467], ["O", "2i", 0.3323, 0.8159, 0.3326], ["O", "2i", 0.3173, 0.9034, 0.6494], ["O", "2i", 0.3493, 0.2564, 0.8476], ["O", "2i", 0.3886, 0.1822, 0.4465], ["O", "2i", 0.4802, 0.5984, 0.701]], "relaxed_in": "r²SCAN", "starting_structure": "a calculated one from the Materials Project"}, "values": {"band_gap_eV": 4.27, "gap_type": "indirect, but nearly direct", "valence_top_at": "zone-boundary point k = (0, 0.5, 0.5)", "conduction_bottom_at": "zone-boundary point k = (0.5, 0, 0.5)", "least_direct_gap_eV": 4.28, "least_direct_gap_at": "zone-boundary point k = (0.5, 0, 0.5)", "band_gap_with_spin_orbit_eV": 4.27}, "ground_state": {"method": "r²SCAN", "program": "dft", "energy_above_hull_meV_per_atom": 0, "band_gap_eV": 3.05, "magnetic_order": "none"}, "notes_on_the_results": {"notes": ["Spin–orbit coupling doesn't change the gap in r²SCAN on this structure, and so is taken not to change HSE06's."]}, "run_times": {"this_property": ["HSE06 single point with band energies (44 atoms, 8 k-points, bands at 5 k-points): 53 s on 32 vCPUs (Intel Xeon).", "r²SCAN+SOC single point with band energies (44 atoms, 18 k-points, with a search for the band edges over many further k-points): 41 s on 16 vCPUs (AMD EPYC).", "Together these used 39 vCPU-minutes.", "Of these, the runs added for a study of the band edges with spin–orbit coupling (methods run: r²SCAN+SOC) used 11 vCPU-minutes.", "A calculation may also rest on runs that weren't added for it."]}}